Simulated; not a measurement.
{"formula": "Tl2MoO4", "space_group": "C2", "property": "refractive index and optical absorption", "method": {"name": "r²SCAN by independent particles, moved to HSE06's gap, without excitons, local fields, phonons or spin–orbit coupling", "program": "dft", "known_error": "In our tests on 54 crystals with direct gaps over 1.2 eV, it missed the refractive index measured below the gap by 3% on average, while Abbe numbers were about a quarter too high, and absorption near the edge was often only half the measured."}, "notes": ["The onsets share the error of HSE06's gap. In our tests on 35 oxides of early transition metals to which it gave over 4 eV, HSE06's gap was always wider than the measured one, mostly an edge of absorption, by 1.0 eV on average.", "The remaining notes are on the crystal's structure and ground state.", "In a wide-gap oxide of Ti, V, Nb, Ta, Mo or W, the gap in r²SCAN is typically 0 to 15% below the measured edge of absorption, by our tests.", "With spin–orbit coupling a gap in r²SCAN is usually too narrow, so it needn't be nearer the real one than the gap without."], "caution": "Some of these results are doubtful; see the notes after them.", "values": {"refractive_index_at_long_wavelengths": 2.14, "electronic_permittivity": 4.57, "refractive_index_at_589_nm": 2.22, "refractive_index_at_589_nm_by_polarisation": {"at 17° from c": 2.19, "along b": 2.19, "at 19° from a": 2.26}, "birefringence_at_long_wavelengths": 0.052, "birefringence_at_589_nm": 0.069, "abbe_number": 20, "onset_of_direct_absorption_at_1_per_μm_eV": 4.3, "onset_above_band_gap_eV": 0.17, "onset_of_direct_absorption_at_10_per_μm_eV": 4.35, "direct_absorption_at_589_nm_per_μm": 0, "efficiency_of_an_ideal_solar_cell_0.5_μm_thick_by_direct_absorption_percent": 0.0}, "structure": {"cell": {"a": 10.454, "b": 6.498, "c": 8.046, "beta": 91.41}, "sites": [["Tl", "2a", 0, 0, 0], ["Tl", "2b", 0, 0.0422, 0.5], ["Tl", "4c", 0.164, 0.4974, 0.8183], ["Mo", "4c", 0.1609, 0.5194, 0.3075], ["O", "4c", 0.0506, 0.7259, 0.3024], ["O", "4c", 0.0841, 0.3151, 0.1973], ["O", "4c", 0.1981, 0.4369, 0.5125], ["O", "4c", 0.1973, 0.0928, 0.7943]], "relaxed_in": "r²SCAN", "starting_structure": "a calculated one from the Materials Project"}, "ground_state": {"method": "r²SCAN", "program": "dft", "energy_above_hull_meV_per_atom": 0, "magnetic_order": "none"}, "notes_on_the_results": {"notes": ["Every transition is moved up by 0.67 eV, which makes the least direct gap 4.30 eV, as in HSE06. The band gap in HSE06 is 4.13 eV, and without phonons nothing is absorbed between the two.", "The transition across r²SCAN's least direct gap, at Γ, is allowed: its Kane energy 2|p|²/m is 1.38 eV, as a mean over polarisations.", "The polarisations' onsets lie close together: their spread, from where one reaches 1 per μm to where all do, is 0.05 eV.", "Up to 11 eV, the mean ε₂, smoothed, has peaks of 7.2 at 6.0 eV and 6.7 at 8.3 eV.", "Spin–orbit coupling, which is left out, narrows the least direct gap by 0.15 eV, and may move the onsets by as much."]}, "run_times": {"this_property": ["HSE06 single point with band energies (14 atoms, 18 k-points, bands at 6 k-points): 30 s on 16 vCPUs (AMD EPYC).", "r²SCAN single point with independent-particle optics, 2 runs (14 atoms, 60 k-points): 30 s (1 k-point for the optics, 39 empty bands) and 4.8 min (64 empty bands) on 4 vCPUs (AMD EPYC).", "Together these used 29 vCPU-minutes."]}}